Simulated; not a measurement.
{"step": "cyclo[C(CHCH3)CHCHCHCHCH]* + O* → cyclo[C(CHCH2)CHCHCHCHCH]* + OH*", "face": "Ru(10-11)", "about": "Part of a network of reactions for the thermal atomic layer deposition of Ru on itself. The slab was cut from the crystal at rev-vdW-DF2's lattice (a = 2.711, c = 4.276 Å), and is 6.5 Å thick, with its lowest 50% of atoms held. In rev-vdW-DF2 its surface energy is 10% above that of the lowest face that was tried, (0001). In rev-vdW-DF2's tests of this slab with Cl, CO and an adatom, a finer k-mesh than the energies' moved an energy of adsorption by up to 0.02 eV (1.0%), a wider cell (where the site was the same) by 0.008 eV (0.4%), and more held layers by 0.09 eV (4.8%), where the percentages are of those energies' mean size.", "method": "Plane-wave PAW DFT in our DFT code. rev-vdW-DF2 made the structures and vibrations, from starts that learned potentials proposed, and r²SCAN+rVV10, optB88-vdW and RPBE are single points on those structures. optB88-vdW is close kin to rev-vdW-DF2, so their agreement shows little, and RPBE has no dispersion, so it binds large fragments too weakly. A star marks what is adsorbed. Each fragment is alone in its cell on a clean face, where a film that grows is crowded and rough. Energies are electronic, with no zero-point energy unless they say so. The slab is Ru56, with its lowest 28 atoms held, in a cell of 0.93 nm² by 22.5 Å, with a dipole correction. Its k-mesh is 2×2 shifted for structures and 3×3 for energies, which are extrapolated from a Gaussian smearing of 0.2 eV. Each energy had a search for lower electronic states. rev-vdW-DF2's also tested for a magnet, and the other methods have spin only where it found one. Wavenumbers are with the slab held still, so by the reduced mass the stretch of a bond to one of its atoms is too low, by up to about half where that atom is much the lighter. Reactants and products are each at their lowest found, and apart, from runs that aren't among those timed here. Atoms count as bonded within 1.22 times the sum of their covalent radii plus 0.1 Å, and hollows of different stacking aren't told apart.", "search": "The learned potential PET-MAD began 18 scans and 40 guesses with the bonds half made, and refined the lowest, which it also tried at 24 other places. Another learned potential climbed from 32 copies of the lowest tops. DFT tried 4 of the lowest paths, and a lower one may exist. Moves between sites and conformers are taken to be faster than the step. One calculator jumped between all these structures, which is the likely cause of any warning on its trajectory's energy.", "known_errors": ["Against 15 barriers of small molecules on Ru, Rh, Ir and NiAl, derived from measurements (three are those of functionals that match molecular beams, one of them RPBE), the mean absolute error was 0.41 eV (46% of the mean size) in rev-vdW-DF2, 0.50 (55%) in r²SCAN+rVV10, 0.35 (39%) in optB88-vdW and 0.16 (18%) in RPBE. On average rev-vdW-DF2 put the 7 from the gas 0.56 eV (77%) too low, the 5 splittings on the surface 0.29 eV (31%) too low and the 3 recombinations 0.28 eV (22%) too high. In rev-vdW-DF2, 29 differences between them of over 0.2 eV (0.87 on average) were 58% off, and 86% had the right sign. So rev-vdW-DF2 missed our pass mark (0.2 eV and 25%, with differences under 50% off and 85% right in sign). RPBE met it. Trends between faces are barely tested. No measured case had a halogen, a precursor or a large ligand, or was on Mo or a silicide.", "A random 162 steps were searched again on PET-MAD alone, about three times as hard and from another seed. In rev-vdW-DF2 its top was over 0.1 eV lower (about 14% of a typical barrier) in 24, and that much higher in 11. Only 10 of the lower ones were converged saddles that lead to the products, and those were at most 0.5 eV lower.", "As a test of the program alone, VASP made r²SCAN+rVV10 single points on the same structures for 1099 steps of smaller fragments without spin. Its barriers differed from our DFT code's by a mean 0.004 eV (0.6% of their mean size), and by at most 0.03."], "outcome": "The top is a saddle that was converged on DFT's forces, with a negative curvature along its mode. DFT relaxations from its two sides gave the structures before and after it. Those could stop at 0.05 eV/Å, so either may be a shelf and no true minimum.", "top_above_the_reactants_eV": {"rev-vdW-DF2": 1.25, "r²SCAN+rVV10": 1.3, "optB88-vdW": 1.33, "RPBE": 1.44, "range": "0.19 eV, 14% of their mean size (0.08 eV without RPBE)"}, "reaction_energy_eV": {"rev-vdW-DF2": 0.04, "r²SCAN+rVV10": -0.06, "optB88-vdW": 0.13, "RPBE": 0.26, "range": "0.32 eV, 261% of their mean size (0.19 eV without RPBE)", "signs": "differ"}, "rates": {"about": "By transition-state theory, at kT/h over the highest in free energy of the top and the two sides, with no tunnelling, diffusion or count of equivalent paths. Where two fragments meet, a constant is per site, and is to be multiplied by both coverages. The adsorbate's atoms vibrate harmonically on a rigid slab, with imaginary modes and those under 50 cm⁻¹ raised to that, which understates the entropy of what is loosely bound.", "°C": [200, 300, 400], "forward": {"rev-vdW-DF2_zero_point_change_to_the_top_eV": -0.15, "rev-vdW-DF2_prefactor_over_the_top_at_300_°C_per_s": "3.6e+12", "log10_rate_constant_per_s": {"rev-vdW-DF2": [0.8, 2.9, 4.4], "r²SCAN+rVV10": [0.3, 2.5, 4.0], "optB88-vdW": [0.0, 2.2, 3.8], "RPBE": [-1.2, 1.2, 3.0], "range": [2.0, 1.7, 1.4], "range_without_RPBE": [0.8, 0.7, 0.6]}}, "backward": {"rev-vdW-DF2_zero_point_change_to_the_top_eV": -0.12, "rev-vdW-DF2_prefactor_over_the_top_at_300_°C_per_s": "6.5e+12", "log10_rate_constant_per_s": {"rev-vdW-DF2": [1.2, 3.3, 4.7], "r²SCAN+rVV10": [-0.4, 1.9, 3.5], "optB88-vdW": [1.3, 3.4, 4.8], "RPBE": [1.5, 3.5, 4.9], "range": [1.9, 1.6, 1.4], "range_without_RPBE": [1.7, 1.5, 1.3]}}}, "in_rev-vdW-DF2": {"apart": {"cyclo[C(CHCH3)CHCHCHCHCH]*": "C to 1 Ru (×6)", "O*": "O to 3 Ru", "cyclo[C(CHCH2)CHCHCHCHCH]*": "C to 2 Ru (×2); C to 1 Ru (×5)", "OH*": "O to 3 Ru"}, "along_the_path": {"before": {"eV_against_the_top_on_the_structures_mesh": -0.51, "parting_C1–H3_Å": 1.16, "forming_H3–O18_Å": 2.39, "bonded": "C to 1 Ru (×8); H to 1 Ru; O to 2 Ru"}, "top": {"eV_against_the_top_on_the_structures_mesh": 0.0, "parting_C1–H3_Å": 1.43, "forming_H3–O18_Å": 1.35, "bonded": "C to 1 Ru (×8); O to 2 Ru"}, "after": {"eV_against_the_top_on_the_structures_mesh": -0.68, "parting_C1–H3_Å": 2.28, "forming_H3–O18_Å": 0.98, "bonded": "C to 1 Ru (×8); O to 2 Ru"}}, "at_the_top": {"bonds_to_the_slab_Å": {"C1–Ru(s)": [2.29], "C5–Ru(s)": [2.15], "C7–Ru(s)": [2.38], "C8–Ru(s)": [2.38], "C10–Ru(s)": [2.17], "C12–Ru(s)": [2.24], "C14–Ru(s)": [2.31], "C16–Ru(s)": [2.17], "O18–Ru(s)": [1.98, 1.99]}, "own_bonds_Å": {"C1–C5": 1.47, "C5–C7": 1.47, "C7–C8": 1.44, "C8–C10": 1.45, "C10–C12": 1.46, "C12–C14": 1.43, "C7–C16": 1.47, "C14–C16": 1.46}, "bader_charge_e": -1.24, "bader_charges_e": {"C1": -0.21, "C5": -0.13, "C7": -0.08, "C8": -0.11, "C10": -0.12, "C12": -0.1, "C14": -0.1, "C16": -0.12, "O18": -0.92}, "work_function_eV": {"clean": 5.2, "with_it": 4.14}, "d_band_centre_of_the_bonded_atoms_when_clean_eV": -1.38, "largest_move_of_a_slab_atom_Å": 0.21, "wavenumbers_cm-1": "1462i 79 98 111 235 274 281 299 319 351 391 399 427 466 497 519 553 562 614 636 702 727 761 767 811 823 851 897 912 947 960 999 1072 1095 1122 1151 1190 1238 1269 1317 1320 1353 1373 1394 1410 1426 2889 2958 3015 3030 3053 3055 3064 3071", "structure_Å": "C1 0.00 0.00 2.37; H2 -0.28 -0.84 3.03; H3 0.55 -1.02 1.53; H4 0.89 0.52 2.74; C5 -1.10 0.90 2.01; H6 -0.98 1.97 2.25; C7 -2.49 0.45 1.90; C8 -3.57 1.39 1.98; H9 -3.34 2.41 2.30; C10 -4.95 0.95 2.12; H11 -5.63 1.61 2.67; C12 -5.23 -0.48 2.17; H13 -6.16 -0.81 2.64; C14 -4.16 -1.42 2.06; H15 -4.31 -2.44 2.42; C16 -2.78 -0.99 1.88; H17 -2.03 -1.65 2.34; O18 0.98 -2.28 1.35; Ru(s) -0.36 0.18 0.12; Ru(s) -2.73 1.43 -0.25; Ru(s) -5.36 1.47 0.06; Ru(s) -5.34 -1.28 0.08; Ru(s) -2.69 -1.30 -0.26; Ru(s) 2.18 -2.62 -0.18; Ru(s) -0.47 -2.77 0.08"}}, "run_times": ["a search for a fragment's poses with the learned potential PET-MAD (73 atoms): 389 s on 16 vCPUs (Intel Xeon).", "a search for a step's saddles with the learned potential PET-MAD (74 atoms): 444 s on 16 vCPUs (Intel Xeon).", "rev-vdW-DF2 search for a saddle and its ends in our DFT code, with the learned potential PET-MAD choosing the steps, 2 runs (74 atoms): 664 to 716 s each on 16 vCPUs (AMD EPYC, Intel Xeon).", "rev-vdW-DF2 relaxation of a slab in our DFT code (56 atoms): 27 s on 16 vCPUs (AMD EPYC).", "rev-vdW-DF2 single point on a slab in our DFT code, with a search for lower electronic states, 3 runs (56 to 74 atoms): 19 to 448 s each on 16 vCPUs (AMD EPYC, Intel Xeon).", "r²SCAN+rVV10 single point on a slab in our DFT code, with a search for lower electronic states, 2 runs (56 to 74 atoms): 124 to 134 s each on 16 vCPUs (AMD EPYC).", "optB88-vdW single point on a slab in our DFT code, with a search for lower electronic states, 2 runs (56 to 74 atoms): 45 to 83 s each on 16 vCPUs (AMD EPYC, Intel Xeon).", "RPBE single point on a slab in our DFT code, with a search for lower electronic states, 2 runs (56 to 74 atoms): 31 to 65 s each on 16 vCPUs (AMD EPYC, Intel Xeon).", "searches for saddles and their ends with a learned potential, and not DFT (74 atoms): 23 s on one shared H100.", "rev-vdW-DF2 force constants of an adsorbate by finite differences in our DFT code, 3 runs (74 atoms): 384 to 1,164 s each on 16 vCPUs (AMD EPYC, Intel Xeon)."]}